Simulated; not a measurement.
{"step": "Zn(C2H5)2* + MoF6* → Zn(C2H5)2F* + MoF5*", "face": "Mo(110)", "about": "Part of a network of reactions for the thermal atomic layer deposition of Mo on itself. The slab was cut from the crystal at rev-vdW-DF2's lattice (a = 3.149 Å), and is 6.7 Å thick, with its lowest 50% of atoms held. In rev-vdW-DF2's tests of this slab with Cl, CO and an adatom, a finer k-mesh than the energies' moved an energy of adsorption by up to 0.03 eV (1.5%), a wider cell (where the site was the same) by 0.02 eV (0.8%), and more held layers by 0.02 eV (0.9%), where the percentages are of those energies' mean size. ", "method": "Plane-wave PAW DFT in our DFT code. rev-vdW-DF2 made the structures and vibrations, from starts that learned potentials proposed, and r²SCAN+rVV10, optB88-vdW and RPBE are single points on those structures. optB88-vdW is close kin to rev-vdW-DF2, so their agreement shows little, and RPBE has no dispersion, so it binds large fragments too weakly. A star marks what is adsorbed. Each fragment is alone in its cell on a clean face, where a film that grows is crowded and rough. Energies are electronic, with no zero-point energy unless they say so. The slab is Mo100, with its lowest 50 atoms held, in a cell of 1.75 nm² by 25 Å, with a dipole correction. Its k-mesh is 2×2 shifted for structures and 3×3 for energies, which are extrapolated from a Gaussian smearing of 0.2 eV. Each energy had a search for lower electronic states. rev-vdW-DF2's also tested for a magnet, and the other methods have spin only where it found one. Wavenumbers are with the slab held still, so by the reduced mass the stretch of a bond to one of its atoms is too low, by up to about half where that atom is much the lighter. Reactants and products are each at their lowest found, and apart, from runs that aren't among those timed here. For a metal complex that any cycle doses, a whole silane, H2, O2, O3 and N2O, that is only among the forms in which it lands from the gas. Atoms count as bonded within 1.22 times the sum of their covalent radii plus 0.1 Å, and hollows of different stacking aren't told apart.", "search": "The learned potential PET-MAD began 36 scans and 80 guesses with the bonds half made, and refined the lowest. Another learned potential climbed from 32 copies of the lowest tops. DFT tried 1 of the lowest paths, and a lower one may exist. Moves between sites and conformers are taken to be faster than the step. One calculator jumped between all these structures, which is the likely cause of any warning on its trajectory's energy.", "known_errors": ["Against 15 barriers of small molecules on Ru, Rh, Ir and NiAl, derived from measurements (three are those of functionals that match molecular beams, one of them RPBE), the mean absolute error was 0.41 eV (46% of the mean size) in rev-vdW-DF2, 0.50 (55%) in r²SCAN+rVV10, 0.35 (39%) in optB88-vdW and 0.16 (18%) in RPBE. On average rev-vdW-DF2 put the 7 from the gas 0.56 eV (77%) too low, the 5 splittings on the surface 0.29 eV (31%) too low and the 3 recombinations 0.28 eV (22%) too high. In rev-vdW-DF2, 29 differences between them of over 0.2 eV (0.87 on average) were 58% off, and 86% had the right sign. So rev-vdW-DF2 missed our pass mark (0.2 eV and 25%, with differences under 50% off and 85% right in sign). RPBE met it. Trends between faces are barely tested. No measured case had a halogen, a precursor or a large ligand, or was on Mo or a silicide.", "In all 26 whole reactions that were checked against tabulated enthalpies (of metal halides, carbonyls and RuO₄), all four methods put the way from the gaseous precursor to the film too far uphill, by a mean 1.6 to 1.9 eV a molecule (47% to 57% of the mean size). Their spread doesn't show this error, and how it's shared among the steps is unknown.", "A random 162 steps were searched again on PET-MAD alone, about three times as hard and from another seed. In rev-vdW-DF2 its top was over 0.1 eV lower (about 14% of a typical barrier) in 24, and that much higher in 11. Only 10 of the lower ones were converged saddles that lead to the products, and those were at most 0.5 eV lower.", "As a test of the program alone, VASP made r²SCAN+rVV10 single points on the same structures for 1099 steps of smaller fragments without spin. Its barriers differed from our DFT code's by a mean 0.004 eV (0.6% of their mean size), and by at most 0.03."], "outcome": "On the lowest proposed path DFT couldn't converge this step's saddle, so the barrier is only an estimate, which may be too high or too low. The top is no stationary point: DFT relaxed it with its reacting coordinates held where PET-MAD's path was highest, and with springs on any other bond within the adsorbate that was about to part. Its distances from the slab were held too, as a first relaxation slid away from that point or was otherwise unsound. ", "reaction_energy_eV": {"rev-vdW-DF2": -1.67, "r²SCAN+rVV10": -1.71, "optB88-vdW": -1.57, "RPBE": -1.23, "range": "0.48 eV, 31% of their mean size (0.14 eV without RPBE)", "signs": "agree"}, "in_rev-vdW-DF2": {"apart": {"Zn(C2H5)2*": "Zn to 4 Mo; C to 1 Mo; H to 1 Mo", "MoF6*": "Mo to 2 Mo; F to 1 Mo (×4)", "MoF5*": "Mo to 4 Mo; F to 1 Mo (×4)", "Zn(C2H5)2F*": "Zn to 3 Mo; C to 1 Mo (×2); F to 1 Mo"}, "at_the_top": {"bonds_to_the_slab_Å": {"Zn1–Mo(s)": [2.56, 2.61, 2.98, 3.19], "F17–Mo(s)": [2.19], "F18–Mo(s)": [2.2, 2.31], "F19–Mo(s)": [2.08]}, "own_bonds_Å": {"Zn1–C2": 2.03, "C2–C5": 1.53, "Zn1–C9": 2.02, "C9–C12": 1.53, "Mo16–F17": 2.0, "Mo16–F18": 2.17, "Mo16–F19": 2.1, "Mo16–F20": 1.86, "Mo16–F21": 1.87, "Mo16–F22": 1.88}, "bader_charge_e": -1.72, "bader_charges_e": {"Zn1": 0.41, "C2": -0.33, "C5": 0.04, "C9": -0.35, "C12": 0.03, "Mo16": 2.46, "F17": -0.69, "F18": -0.74, "F19": -0.72, "F20": -0.61, "F21": -0.59, "F22": -0.59}, "work_function_eV": {"clean": 4.84, "with_it": 5.07}, "d_band_centre_of_the_bonded_atoms_when_clean_eV": -0.2, "moment_of_the_cell_μB": 1.75, "largest_move_of_a_slab_atom_Å": 0.13, "wavenumbers_cm-1": "23 37 47 48 59 65 68 73 88 101 107 111 119 122 136 141 155 158 192 209 213 223 225 229 241 255 272 305 356 393 397 423 445 506 558 602 620 662 878 890 921 933 967 971 1118 1140 1188 1199 1331 1339 1355 1358 1429 1434 1438 1442 2636 2705 2906 2926 2935 2941 2959 2979 2992 3084", "structure_Å": "Zn1 0.00 0.00 2.10; C2 -0.34 -1.91 2.72; H3 -0.78 -2.68 2.03; H4 0.69 -2.25 2.92; C5 -1.19 -1.87 4.00; H6 -0.74 -1.21 4.75; H7 -1.26 -2.88 4.44; H8 -2.21 -1.53 3.81; C9 0.91 1.67 2.79; H10 1.51 2.35 2.14; H11 1.68 1.21 3.44; C12 -0.10 2.50 3.60; H13 -0.84 2.98 2.94; H14 0.41 3.30 4.16; H15 -0.66 1.88 4.31; Mo16 -5.01 -0.14 3.34; F17 -6.28 -1.20 2.21; F18 -5.60 1.28 1.80; F19 -3.74 -1.34 2.17; F20 -3.47 0.91 3.46; F21 -6.35 0.72 4.32; F22 -4.75 -1.40 4.70; Mo(s) -0.78 -1.35 0.07; Mo(s) -1.66 1.26 -0.03; Mo(s) 1.99 -1.32 -0.01; Mo(s) 1.10 1.28 0.12; Mo(s) -6.23 -1.40 0.03; Mo(s) -7.10 1.32 0.05; Mo(s) -4.34 1.23 0.00; Mo(s) -3.44 -1.39 0.11"}}, "notes": ["MoF6* is taken as it lands from the gas, with no full bond from its Mo to the slab. A form with one may be much lower, and may be the one in which it lands on another face.", "Whatever has over nine atoms other than H is in a wider cell than the rest. Each energy is taken against its own cell's clean slab.", "Past the top further bonds part, to give Zn(C2H5)2F* + MoF4* + F*, so the path doesn't end at the equation's products, and any backward rate follows only from detailed balance."], "run_times": ["a search for a fragment's poses with the learned potential PET-MAD (115 atoms): 2,025 s on 16 vCPUs (Intel Xeon).", "a search for a step's saddles with the learned potential PET-MAD (122 atoms): 3,120 s on 16 vCPUs (AMD EPYC).", "rev-vdW-DF2 search for a saddle and its ends in our DFT code, with the learned potential PET-MAD choosing the steps (122 atoms): 25,041 s on 16 vCPUs (Intel Xeon).", "rev-vdW-DF2 relaxation of a slab in our DFT code (100 atoms): 112 s on 16 vCPUs (AMD EPYC).", "rev-vdW-DF2 single point on a slab in our DFT code, with a search for lower electronic states, 2 runs (100 atoms): 64 to 610 s each on 16 vCPUs (AMD EPYC).", "r²SCAN+rVV10 single point on a slab in our DFT code, with a search for lower electronic states (100 atoms): 253 s on 16 vCPUs (AMD EPYC).", "optB88-vdW single point on a slab in our DFT code, with a search for lower electronic states (100 atoms): 78 s on 16 vCPUs (AMD EPYC).", "RPBE single point on a slab in our DFT code, with a search for lower electronic states (100 atoms): 63 s on 16 vCPUs (AMD EPYC).", "searches for saddles and their ends with a learned potential, and not DFT (122 atoms): 41 s on one shared H100.", "rev-vdW-DF2 relaxation of a held top in our DFT code, with the learned potential PET-MAD choosing the steps (122 atoms): 322 s on 16 vCPUs (AMD EPYC).", "rev-vdW-DF2 single point on a slab in our DFT code, with a search for lower electronic states (122 atoms): 799 s on 32 vCPUs (AMD EPYC).", "r²SCAN+rVV10 single point on a slab in our DFT code, with a search for lower electronic states (122 atoms): 484 s on 32 vCPUs (AMD EPYC).", "optB88-vdW single point on a slab in our DFT code, with a search for lower electronic states (122 atoms): 476 s on 32 vCPUs (Intel Xeon).", "RPBE single point on a slab in our DFT code, with a search for lower electronic states (122 atoms): 256 s on 32 vCPUs (AMD EPYC).", "rev-vdW-DF2 force constants of an adsorbate by finite differences in our DFT code, 4 runs (122 atoms): 2,474 to 5,902 s each on 16 vCPUs (AMD EPYC, Intel Xeon)."]}